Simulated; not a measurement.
{"formula": "V2O5", "space_group": "P2_1/m", "property": "a calculation that gave no result", "of": {"calculation": "a search for hops in a learned potential", "settings": {"ion": "O", "by": "vacancy"}}, "method": {"name": "a search for hops in a learned potential, for the crystal as relaxed in r²SCAN+rVV10", "program": "UPET 0.3.1, and the DFT code"}, "notes": ["The remaining notes are on the crystal's structure and ground state.", "The measured crystal that matches it was made under high pressure, and may be only metastable at normal pressure.", "A real form can lie above another if it is made at high pressure or temperature. DFT can also misrank two forms, as r²SCAN puts rutile above anatase, and hcp Co above bcc.", "The gap in r²SCAN+rVV10 is typically 20 to 30% too narrow, by our tests."], "caution": "The crystal's structure or ground state is in some doubt; see the notes after the results.", "structure": {"cell": {"a": 6.261, "b": 3.537, "c": 7.043, "beta": 90.46}, "sites": [["V", "2e", 0.1953, 0.25, 0.4002], ["V", "2e", 0.742, 0.25, 0.2181], ["O", "2e", 0.0369, 0.25, 0.1983], ["O", "2e", 0.261, 0.25, 0.6958], ["O", "2e", 0.4397, 0.25, 0.3242], ["O", "2e", 0.6765, 0.25, 0.0038], ["O", "2e", 0.8542, 0.25, 0.5325]], "relaxed_in": "r²SCAN+rVV10", "starting_structure": "a measured one from the Crystallography Open Database"}, "ground_state": {"method": "r²SCAN+rVV10", "program": "dft", "energy_above_hull_meV_per_atom": 16, "magnetic_order": "none"}, "notes_on_the_results": {"notes": ["No barrier is given for O by vacancies in all three directions, since the search in the learned potential failed to reach the saddle of a hop that may decide the barrier, and a second search, in PET-OMat, gave no sound path either. So DFT had no sound path to calculate. The search ran in the learned potential PET-MAD, in a supercell of 56 atoms that repeats every 9.4 Å, with the crystal's lattice held. The vacancy and its saddles were then relaxed again in a cell of 280 atoms (14.2 Å), whose energies are given. The potential has no notion of charge. The vacancy is lowest at O1. It is 0.20 eV higher at O4, 0.43 eV higher at O3, 0.63 eV higher at O2 and 1.10 eV higher at O5. Energies are counted from the vacancy's lowest form. The vacancy's lowest hops are one from O1 to O4, of 2.63 Å along [201], with its saddle at 0.34 eV; one from O4 to O2, of 2.78 Å, at 0.82 eV (1.01 in the smaller cell); one from O1 to O3, of 2.67 Å in the ac plane, at 0.94 eV; one from O4 to O3, of 2.71 Å in the ac plane, at 1.20 eV; one from O1 to O5, of 2.68 Å, at 1.34 eV. Of 32 candidate hops, 18 were followed to a saddle. As the potential relaxes them, without DFT, the hops that it followed to a saddle cross the crystal in all three directions at 6.72 eV, which is at best an upper limit. That figure doesn't count as a value. Halfway along, and roughly relaxed by the potential in the smaller cell, 3 hops whose saddles weren't reached lie at 1.40 eV, 1.43 eV and 5.44 eV. The search broke down there, so that is no result. Their bands had their highest images at 13.08 eV, 20.65 eV and 37.73 eV when given up, which is no result either. The search was then repeated with PET-OMat as the potential. As the potential relaxes them, without DFT, the hops that it followed to a saddle cross the crystal in all three directions at 2.28 eV, which is at best an upper limit. That figure doesn't count as a value. Halfway along, and roughly relaxed by the potential in the smaller cell, 3 hops whose saddles weren't reached lie at 0.79 eV, 1.35 eV and 5.77 eV. The search broke down there, so that is no result. Their bands had their highest images at 1.67 eV, 25.26 eV and 13.00 eV when given up, which is no result either. Every barrier, place, length and energy here, but the perfect crystal's, comes from structures that the learned potential relaxed and DFT didn't. The potential's own figures are also in doubt, since the vacancy's forms shift against each other by 0.35 eV between supercells of 56 and 280 atoms. Fixed settings of the search for hops, unless a run says otherwise: BFGS relaxes the defect's forms to 0.015 eV/Å or for 150 steps, whichever comes first. Each hop is first relaxed halfway along, in up to 5 of the roomiest ways past the atoms in between. Only hops that may bear on a barrier, and a few more, get a band, by one of those ways. Another way gets one only if its middle lies below that band's top, so a lower way can be missed. A band starts with 5 to 9 images between its ends, and has springs of 1 eV/Å² and the improved tangent. FIRE moves it to 0.3 eV/Å or for 25 steps, and then, with its top image climbing and looser limits for the others, to 0.04 eV/Å or for 80 steps. A band that passes a resting place is split there. A top image that hasn't settled is then moved on its own, by BFGS. A hop is given up if its ends relax to other places, if over 0.12 eV/Å is left on its top image, or if an atom jumps over 2.2 Å between images. In a larger cell BFGS relaxes each form and saddle to 0.01 eV/Å or for 110 steps, with a saddle kept from moving along its band. Any band still running 120 minutes into the search is stopped, and so is any relaxation at 180 minutes. Within one search, any second potential only recalculates the energies, with no atom moved, and its figures aren't given here.", "The remaining notes are on the crystal's structure and ground state.", "The crystal lies 16 meV per atom above another structure of this formula, one from our own calculations in space group P4/n."]}, "run_times": {"this_calculation": ["The learned potential PET-MAD, relaxations and nudged elastic bands for a vacancy's hops, then single points of the smaller cell in PET-OMat (55 atoms, at least 18 paths, minima and saddles relaxed again with 279 atoms): 62 min on 16 vCPUs (AMD EPYC).", "The learned potential PET-OMat, relaxations and nudged elastic bands for a vacancy's hops, then single points of the smaller cell in PET-MAD (55 atoms, at least 16 paths, minima and saddles relaxed again with 279 atoms): 37 min on 16 vCPUs (AMD EPYC).", "Together these used 26 vCPU-hours."]}}